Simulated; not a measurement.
{"formula": "CuTi2O5", "space_group": "C2/c", "property": "orbital make-up of the electronic states", "method": {"name": "r²SCAN+U (U = 3 eV on Cu and 1.4 eV on Ti), with Löwdin's projections of the states", "program": "our DFT code", "known_error": "In our tests on eleven compounds of Cr to Ni, VASP's U, which acts on other orbitals than our DFT code's, gave the d states 1 to 9 points more of the valence edge, in one made the lowest empty state another band's, and moved the d states' centre up by up to 0.4 eV and the anion's p down by up to 0.6 in the five where those were compared, while another choice of orbitals often changes a share by 10 to 60% of itself."}, "notes": ["Our DFT code projects the states on free atoms' orbitals, made orthogonal by Löwdin's method, and our own script averages over energy, so counts and shares are approximate.", "A shell's centre is the mean energy of the middle 80% of its filled states, over all its element's atoms, and its marks are the means around their 10% and 90% points. Its count includes its share of the bonds, so a formally empty shell has one too.", "What a shell has below the lowest energy that is counted, as in the 2s bands of N, O and F, is left out, so its count can be short.", "Energies are from the valence-band top, and states are counted down to −12 eV. A shell may have gaps between its marks, so its centre is a mean and needn't be a level. Weight in a distant band can pull a mark far out, and the centre too.", "The U lowers the filled states of the shell that it acts on and raises the empty ones, so these figures depend on its size.", "The shares of the highest filled and the lowest empty state are means over any states that are degenerate with them. Those within 0.3 eV can differ, since a flatter band nearby can outweigh that state.", "The rest of the states lies in shells that aren't named, such as most elements' outer s, or in no orbital, as between the atoms. Most metals' empty p shells aren't projected on, so their neighbours' counts and shares take in part of that weight.", "The remaining notes are on the crystal's structure and ground state.", "In our tests on ten oxides and oxychlorides of divalent Cu, the gap in r²SCAN with a U missed measured ones by 0.4 eV on average, and was from 1.0 too narrow to 0.4 too wide.", "r²SCAN+U can choose the wrong magnetic order, or give one to a crystal that really has none."], "caution": "The crystal's structure or ground state is in some doubt; see the notes after the results.", "values": {"filled_shells": {"Cu 3d": {"electrons_per_atom": 9.2, "centre_eV": -3.31, "lower_mark_eV": -5.4, "upper_mark_eV": -1.1}, "Ti 3d": {"electrons_per_atom": 1.9, "centre_eV": -3.62, "lower_mark_eV": -5.1, "upper_mark_eV": -1.5}, "O 2p": {"electrons_per_atom": 5.0, "centre_eV": -2.92, "lower_mark_eV": -5.0, "upper_mark_eV": -0.9}}, "shares_within_0.3_eV_of_the_valence_band_top_percent": {"O 2p": 62, "Cu 3d": 30, "Ti 3d": 4, "the rest": 3}, "shares_within_0.3_eV_of_the_conduction_band_bottom_percent": {"Cu 3d": 62, "O 2p": 22, "Ti 3d": 11, "the rest": 5}, "shares_of_the_highest_filled_state_percent": {"O 2p": 66, "Cu 3d": 29, "Ti 3d": 2, "the rest": 3}, "shares_of_the_lowest_empty_state_percent": {"Cu 3d": 62, "O 2p": 18, "Ti 3d": 15, "the rest": 5}}, "structure": {"cell": {"a": 10.345, "b": 5.025, "c": 6.914, "beta": 109.07}, "sites": [["Cu", "4a", 0, 0, 0], ["Ti", "8f", 0.1347, 0.4811, 0.2233], ["O", "4e", 0, 0.1966, 0.25], ["O", "8f", 0.0812, 0.3503, 0.9425], ["O", "8f", 0.2058, 0.1915, 0.6676]], "relaxed_in": "r²SCAN+U (U = 3 eV on Cu and 1.4 eV on Ti)", "starting_structure": "a calculated one from the Open Quantum Materials Database"}, "ground_state": {"method": "r²SCAN+U", "program": "our DFT code", "energy_above_hull_meV_per_atom": 57, "magnetic_order": "antiferromagnetic"}, "notes_on_the_results": {"notes": ["The remaining notes are on the crystal's structure and ground state.", "The electrons with a U may settle in several states, and this is the lowest that a search found in this cell."]}, "run_times": {"this_property": ["Our DFT code, r²SCAN+U single point with density of states (16 atoms, 144 k-points, 1,521-point k-mesh for the density of states, spin-polarised): 4.4 min on 16 vCPUs (AMD EPYC)."]}}